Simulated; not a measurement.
{"formula": "CdZn4Se5", "space_group": "R3m", "property": "point defect", "of": {"defect": "interstitial Se"}, "method": {"name": "HSE06 supercell at one k-point, with the atoms held where r²SCAN left them after a search in PBEsol, and corrected for its size", "program": "VASP 6.6.1, with our DFT code for the band gap and the permittivities, and pydefect 0.10.1 for the correction"}, "notes": ["Charges from +2 to −2 were calculated, in a supercell of 70 atoms whose images lie 10.7 Å apart. There, at one mean-value k-point, away from Γ, VASP relaxed 16 defect structures with PBEsol, and then, with r²SCAN, the best at each charge that the defect held. A relaxation stops, often at its first step in the second functional, once it is predicted to gain under 4 meV more in the first or 8 meV in the second, and that gain is counted. One that runs out of steps may have up to 50 meV left. The size correction (after Kumagai and Oba) uses a static permittivity of 9.6 to 9.8 by axis.", "Each charge's spin was chosen at a k-point that splits degenerate levels, and in PBEsol unless another came close there, so a higher one may be the true one. Only its likeliest places were calculated, so a lower one may have been missed. Only the nearest neighbours are listed, so longer bonds may be left out.", "The remaining notes are on the crystal's structure and ground state.", "The gap in r²SCAN is typically 20 to 30% too narrow, by our tests."], "caution": "The crystal's structure or ground state is in some doubt; see the notes after the results.", "values": {"host_band_gap_eV": 1.91, "stable_charges": [1, 0], "transition_levels": [{"charges": "+1/0", "above_valence_band_eV": 0.36, "below_conduction_band_eV": 1.55}]}, "structure": {"cell": {"a": 4.061, "c": 50.14}, "sites": [["Cd", "3a", 0, 0, 0], ["Zn", "3a", 0, 0, 0.1979], ["Zn", "3a", 0, 0, 0.4018], ["Zn", "3a", 0, 0, 0.5958], ["Zn", "3a", 0, 0, 0.7998], ["Se", "3a", 0, 0, 0.0526], ["Se", "3a", 0, 0, 0.2468], ["Se", "3a", 0, 0, 0.4507], ["Se", "3a", 0, 0, 0.6445], ["Se", "3a", 0, 0, 0.8487]], "relaxed_in": "r²SCAN", "starting_structure": "a calculated one from the Alexandria database"}, "ground_state": {"method": "r²SCAN", "program": "our DFT code", "energy_above_hull_meV_per_atom": 17, "magnetic_order": "none"}, "notes_on_the_results": {"notes": ["VASP then ran HSE06 on five of the defect's structures and on the perfect cell, with the atoms held. Those are the states that were stable in r²SCAN or might become so, and the hybrid hasn't tested any other charge. The valence-band top is the perfect cell's highest level, moved by r²SCAN's step from its k-point to the true top, and the gap of 1.9 eV is HSE06's by our DFT code.", "As the Fermi level rises through the gap, the defect's charge goes from +1 to 0. (+1/0) lies 0.36 eV above the valence-band top and 1.55 eV below the conduction-band bottom. No negative state was found to be stable in the gap (though the crossing (0/−1) lies only 0.39 eV inside the conduction band).", "Counting from the valence-band top, the study from r²SCAN's energies, in the same gap, has (+1/0) at 0.36 eV.", "At a charge of 0, it has 1 Se at 2.38 Å and 3 Cd at 2.58 to 2.67 Å, and one Se atom has moved 1.3 Å away from it. At a charge of +1, with one unpaired electron and 57% of the atoms' spin on one Se, it has 1 Se at 2.30 Å and 3 Cd at 2.63 to 2.76 Å, and one Se atom has moved 1.3 Å away from it.", "The remaining notes are on the crystal's structure and ground state.", "Another structure of this formula, one from the Materials Project in space group I-4m2, lies 8 meV per atom below the crystal."], "on_the_method": {"known_error": "This sort of defect wasn't checked systematically, but donors' levels deeper than 0.1 eV were 0.3 eV from measured ones on average, and anion vacancies' 0.5 eV."}}, "run_times": {"this_property": ["Our DFT code, r²SCAN single point (10 atoms, 49 k-points): 9 s on 4 vCPUs (AMD EPYC).", "Our DFT code, HSE06 single point (10 atoms, 100 k-points): 84 s on 16 vCPUs (AMD EPYC).", "Our DFT code, r²SCAN single point with band energies (10 atoms, 100 k-points, bands at 4 k-points): 11 s on 4 vCPUs (AMD EPYC).", "Our DFT code, r²SCAN DFPT Γ-point phonons, permittivity and Born charges with their ground state (10 atoms, 121 k-points, further k-points of its own for the field's response): 79 s on 16 vCPUs (AMD EPYC).", "pydefect, finite-size charge corrections, 19 runs: 2 to 5 s each on 4 vCPUs (AMD EPYC), summing to 49 s.", "Its runs, timed or not, include those on the perfect crystal, and the semilocal search for the defect's structures."]}}